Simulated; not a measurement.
{"formula": "Zr2TiTe4", "space_group": "C2/m", "property": "magnetic ground state among collinear orders", "method": {"name": "r²SCAN+rVV10", "program": "dft", "known_error": "On metals with no moment on V to Ni or in an f shell in our tests, it told rightly whether a magnet has a net moment or is an antiferromagnet in 4 of 7, gave moments to 7 of 18 that have no magnetic order, and made weak magnets' moments several times too large. Its competing phases and elements may have used one too. Put on one zero, their energies agreed within 0.13 meV per atom in nine of ten, but about one magnetic run in fifty ended in another state."}, "notes": ["The moments are spins alone, and a site's is that within a sphere whose radius is about 0.4 of its atom's shortest bond.", "The values with spin–orbit coupling rest on a further run, with no atom moved and the spins started along c. All the others leave it out.", "r²SCAN+rVV10 can give a metal moments that are too large, or that the real one lacks, and can choose the wrong order."], "caution": "Some of these results are doubtful; see the notes after them.", "structure": {"cell": {"a": 15.135, "b": 3.891, "c": 7.023, "beta": 116.8}, "sites": [["Zr", "4i", 0.2517, 0, 0.2852], ["Ti", "2a", 0, 0, 0], ["Te", "4i", 0.1067, 0, 0.4434], ["Te", "4i", 0.3734, 0, 0.0432]], "relaxed_in": "r²SCAN+rVV10", "starting_structure": "a calculated one from the Alexandria database"}, "values": {"magnetic_order": "antiferromagnetic", "kind_of_order_is_decided_in_this_method": true, "net_moment_μB_per_formula_unit": 0.0, "site_moments_μB": {"Ti": [1.13, -1.13]}, "with_spin_orbit": {"sizes_of_spin_moments_μB": {"Ti": 1.14}}, "without_it_on_the_same_k_points": {"sizes_of_spin_moments_μB": {"Ti": 1.13}}, "list_of_orders": [{"order": "the ground state's order (spins opposed in none of the Ti–Ti pairs at 3.90 Å, all at 7.04 Å and none at 7.80 Å)", "energy_meV_per_magnetic_atom": -6.3}, {"order": "parallel spins", "energy_meV_per_magnetic_atom": 0}, {"order": "spins opposed in none of the Ti–Ti pairs at 3.90 Å, all at 7.04 Å and all at 7.80 Å", "energy_meV_per_magnetic_atom": 5.0}, {"order": "spins opposed in none of the Ti–Ti pairs at 3.90 Å, none at 7.04 Å and all at 7.80 Å", "energy_meV_per_magnetic_atom": 7.9}, {"order": "spins opposed in all of the Ti–Ti pairs at 3.90 Å, none at 7.04 Å and half at 7.80 Å", "energy_meV_per_magnetic_atom": 12.3}]}, "ground_state": {"method": "r²SCAN+rVV10", "program": "dft", "energy_above_hull_meV_per_atom": 0}, "notes_on_the_results": {"notes": ["By their coarse meshes of k-points, the list's energies can be several meV off.", "Spins are parallel out to 3.89 Å, and opposed in all of the Ti–Ti pairs at 7.02 Å and in none at 7.78 Å. The spins form alternating (001) layers, 6.3 Å apart.", "This is the lowest state found from eight collinear starts. The list's distances and energies, per Ti, are from rougher runs with fewer k-points, on the structure relaxed from parallel spins. With the two compared states relaxed and with the full k-points, this state lies 9.0 meV per Ti below parallel spins. The list leaves out further states, from +10.8 up."]}}